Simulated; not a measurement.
{"formula": "ZrNb2Al2", "space_group": "P4/mbm", "property": "relaxed structure and formation energy", "method": {"name": "r²SCAN", "program": "our DFT code", "known_error": "On alloys and other crystals with few anions or none in our tests, it missed measured formation enthalpies by 0.05 eV per atom and volumes by 1.5% on average. Its competing phases and elements may have used any of our builds. Put on one zero, their energies agreed within 0.13 meV per atom in nine of ten, but about one magnetic run in fifty ended in another state."}, "notes": ["A learned potential took the relaxation's first steps, and DFT finished it. No distortion of lower symmetry was looked for, except any that an order of spins or orbitals brings, so the crystal may be unstable against one.", "The hull is built from a list of measured and predicted phases of these elements, in the same method. Most of those were relaxed by a learned potential and then loosely by DFT, which in a few left the potential's cell as it was.", "In our tests the cohesive energies of 22 transition metals missed by 0.4 eV per atom on average, and a compound carries its elements' errors in proportion.", "The states at the Fermi level are averaged over about 0.1 eV.", "The formation energy is relative to ω-Zr (lower in r²SCAN than its usual form), bcc Nb and fcc Al.", "Our list of phases has no other structure of this formula, so none was compared."], "structure": {"cell": {"a": 7.236, "c": 3.457}, "sites": [["Zr", "2a", 0, 0, 0], ["Nb", "4h", 0.174, 0.674, 0.5], ["Al", "4g", 0.3772, 0.8772, 0]], "relaxed_in": "r²SCAN", "before_relaxation": {"source": "a calculated one from the Alexandria database", "space_group": "P4/mbm", "cell": {"a": 7.245, "c": 3.475}, "sites": [["Zr", "2a", 0, 0, 0], ["Nb", "4h", 0.1741, 0.6741, 0.5], ["Al", "4g", 0.3769, 0.8769, 0]]}}, "values": {"formation_energy_eV_per_atom": -0.366, "energy_above_hull_meV_per_atom": 63, "cohesive_energy_eV_per_atom": 5.51, "band_gap_eV": 0.0, "states_at_fermi_level_per_eV_per_atom": 0.59, "unenhanced_sommerfeld_coefficient_mJ_per_K2_per_mol_of_atoms": 1.38, "density_g_per_cm3": 6.07, "volume_Å3_per_atom": 18.1, "magnetic_order": "none", "dimensions_of_bonding": 3, "is_polar": false, "nearest_neighbours_Å": {"Al–Al": 2.51, "Nb–Al": 2.7, "Zr–Al": 2.87}, "neighbours": {"Zr": "4 Al at 2.87 Å, 8 Nb at 3.18 Å and 2 Zr at 3.46 Å", "Nb": "6 Al (2 at 2.70 and 4 at 2.78 Å), 4 Zr at 3.18 Å and 2 Nb at 3.46 Å", "Al": "1 Al at 2.51 Å, 6 Nb (2 at 2.70 and 4 at 2.78 Å) and 2 Zr at 2.87 Å"}, "lowest_mixture_of_other_formulas": [{"formula": "Nb2Al", "space_group": "P4_2/mnm", "share_of_atoms": 0.573, "formation_energy_eV_per_atom": -0.349, "structure_is_from": "the Materials Project"}, {"formula": "Zr5NbAl7", "space_group": "R3m", "share_of_atoms": 0.236, "formation_energy_eV_per_atom": -0.557, "structure_is_from": "our own calculations"}, {"formula": "Zr4Al3", "space_group": "P6/mmm", "share_of_atoms": 0.191, "formation_energy_eV_per_atom": -0.512, "structure_is_from": "the Materials Project"}], "energy_above_that_mixture_meV_per_atom": 63}, "repeats": [{"of": "relaxation and ground state", "report": ["VASP relaxed ZrNb₂Al₂ again in r²SCAN, from our DFT code's structure but with its own starting spins, with VASP's own PAW files and energies of the elements. Our DFT code's values are in brackets.", "It has space group P4/mbm, with a = 7.232 Å (7.236 Å), c = 3.461 Å (3.457 Å), and no atom shifted by more than 0.001 Å within the cell.", "Formation energy: −0.368 eV per atom (−0.366).", "Volume: 18.10 Å³ per atom (18.10).", "Gap: 0.00 eV (0.00)."], "run_times": {"this_calculation": ["The learned potential PET-OMat, finite-difference Hessian to precondition DFT's relaxation, 2 runs (10 atoms): 8 to 10 s each on 4 vCPUs."]}}], "notes_on_the_results": {"notes": ["No lower state came from starting with parallel or opposed spins."]}, "run_times": {"relaxation_and_ground_state": ["The learned potential PET-MAD, first guess at the structure, which DFT may not use (10 atoms): 11 s on 4 vCPUs (AMD EPYC).", "Our DFT code, r²SCAN single point, 9 runs (10 atoms): from 7 s (180 k-points, light settings) to 22 s (180 k-points, spin-polarised, light settings) on 4 vCPUs (AMD EPYC), summing to 1.8 min.", "Our DFT code, r²SCAN single point, 3 runs (20 atoms, 96 k-points, spin-polarised, light settings): 9 to 12 s each on 16 vCPUs (AMD EPYC), summing to 33 s.", "Our DFT code, r²SCAN relaxation (10 atoms, 275 k-points, 5 steps): 7 s on 16 vCPUs (AMD EPYC).", "Our DFT code, r²SCAN single point with band energies (10 atoms, 252 k-points, bands at 148 k-points): 5 s on 16 vCPUs (AMD EPYC).", "Together these used 20 vCPU-minutes."]}}